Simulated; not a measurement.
{"formula": "C7H6O4", "space_group": "P-1", "property": "electric field gradients and quadrupole couplings", "method": {"name": "r²SCAN+rVV10", "program": "dft", "known_error": "In our tests on 74 crystals, 83 quadrupole couplings of various elements lay typically 10% from the measured ones, and within 25% four times in five, though small ones can be far off."}, "notes": ["The gradients are for atoms at rest. Vzz is the tensor's principal value of largest size. A coupling is the size of eQVzz/h, for the isotope's tabulated quadrupole moment Q (Stone, IAEA, INDC(NDS)-0833, 2021). A site's number counts its element's sites in the structure's order.", "Our tests had no ²H. Where water or a CH₃, NH₃ or NH₄ group turns, a measured coupling is an average, and can be far smaller.", "The remaining notes are on the crystal's structure and ground state.", "In a crystal of molecules, the gap in r²SCAN+rVV10 was typically 35 to 45% narrower than by G₀W₀ in our tests."], "caution": "Some of these results are doubtful; see the notes after them.", "structure": {"cell": {"a": 8.225, "b": 9.299, "c": 9.778, "alpha": 67.27, "beta": 68.44, "gamma": 65.69}, "sites": [["C", "2i", 0.0147, 0.1972, 0.4669], ["C", "2i", 0.045, 0.6354, 0.6092], ["C", "2i", 0.0458, 0.1473, 0.0784], ["C", "2i", 0.0717, 0.46, 0.3424], ["C", "2i", 0.1313, 0.2616, 0.0433], ["C", "2i", 0.1279, 0.9829, 0.1487], ["C", "2i", 0.1869, 0.1252, 0.4961], ["C", "2i", 0.2278, 0.5561, 0.6389], ["C", "2i", 0.247, 0.3842, 0.3711], ["C", "2i", 0.2935, 0.934, 0.1855], ["C", "2i", 0.2995, 0.2145, 0.0795], ["C", "2i", 0.3035, 0.2192, 0.4482], ["C", "2i", 0.3807, 0.0492, 0.1535], ["C", "2i", 0.391, 0.3347, 0.0419], ["H", "2i", 0.0788, 0.8726, 0.495], ["H", "2i", 0.084, 0.8153, 0.9498], ["H", "2i", 0.1039, 0.3444, 0.7332], ["H", "2i", 0.0707, 0.3885, -0.0139], ["H", "2i", 0.0647, 0.89, 0.1765], ["H", "2i", 0.2311, -0.0038, 0.5574], ["H", "2i", 0.3056, 0.5927, 0.2907], ["H", "2i", 0.3708, 0.564, 0.96], ["H", "2i", 0.4406, 0.5952, 0.6343], ["H", "2i", 0.4382, 0.1655, 0.4721], ["H", "2i", 0.4155, 0.9127, 0.8407], ["H", "2i", 0.491, 0.746, 0.2678], ["O", "2i", 0.0265, 0.6209, 0.2692], ["O", "2i", 0.2907, 0.4049, 0.6898], ["O", "2i", 0.303, 0.4869, 0.9782], ["O", "2i", 0.3199, 0.6566, 0.6072], ["O", "2i", 0.3638, 0.4735, 0.3215], ["O", "2i", 0.369, 0.773, 0.2532], ["O", "2i", 0.4614, 0.007, 0.8037], ["O", "2i", 0.4565, 0.7043, 0.9315]], "relaxed_in": "r²SCAN+rVV10", "starting_structure": "a measured one from the Crystallography Open Database"}, "values": {"sites": {"C1": {"Vzz_1e21_V_per_m2": 2.96, "asymmetry": 0.26}, "C2": {"Vzz_1e21_V_per_m2": -1.07, "asymmetry": 0.7}, "C3": {"Vzz_1e21_V_per_m2": 2.49, "asymmetry": 0.15}, "C4": {"Vzz_1e21_V_per_m2": -2.97, "asymmetry": 0.07}, "C5": {"Vzz_1e21_V_per_m2": 2.82, "asymmetry": 0.32}, "C6": {"Vzz_1e21_V_per_m2": 2.68, "asymmetry": 0.22}, "C7": {"Vzz_1e21_V_per_m2": 2.36, "asymmetry": 0.17}, "C8": {"Vzz_1e21_V_per_m2": 3.48, "asymmetry": 0.89}, "C9": {"Vzz_1e21_V_per_m2": -3.13, "asymmetry": 0.74}, "C10": {"Vzz_1e21_V_per_m2": -3.11, "asymmetry": 0.57}, "C11": {"Vzz_1e21_V_per_m2": -1.07, "asymmetry": 0.46}, "C12": {"Vzz_1e21_V_per_m2": 2.51, "asymmetry": 0.26}, "C13": {"Vzz_1e21_V_per_m2": -2.98, "asymmetry": 0.11}, "C14": {"Vzz_1e21_V_per_m2": 3.52, "asymmetry": 0.9}, "H1": {"Vzz_1e21_V_per_m2": 2.92, "asymmetry": 0.06, "isotope": "2H", "quadrupole_coupling_size_MHz": 0.202, "highest_NQR_line_MHz": 0.154}, "H2": {"Vzz_1e21_V_per_m2": 2.91, "asymmetry": 0.07, "isotope": "2H", "quadrupole_coupling_size_MHz": 0.201, "highest_NQR_line_MHz": 0.154}, "H3": {"Vzz_1e21_V_per_m2": 3.01, "asymmetry": 0.16, "isotope": "2H", "quadrupole_coupling_size_MHz": 0.208, "highest_NQR_line_MHz": 0.164}, "H4": {"Vzz_1e21_V_per_m2": 2.96, "asymmetry": 0.05, "isotope": "2H", "quadrupole_coupling_size_MHz": 0.205, "highest_NQR_line_MHz": 0.156}, "H5": {"Vzz_1e21_V_per_m2": 2.84, "asymmetry": 0.06, "isotope": "2H", "quadrupole_coupling_size_MHz": 0.196, "highest_NQR_line_MHz": 0.15}, "H6": {"Vzz_1e21_V_per_m2": 2.87, "asymmetry": 0.08, "isotope": "2H", "quadrupole_coupling_size_MHz": 0.199, "highest_NQR_line_MHz": 0.153}, "H7": {"Vzz_1e21_V_per_m2": 3.5, "asymmetry": 0.12, "isotope": "2H", "quadrupole_coupling_size_MHz": 0.242, "highest_NQR_line_MHz": 0.189}, "H8": {"Vzz_1e21_V_per_m2": 2.45, "asymmetry": 0.17, "isotope": "2H", "quadrupole_coupling_size_MHz": 0.169, "highest_NQR_line_MHz": 0.134}, "H9": {"Vzz_1e21_V_per_m2": 2.81, "asymmetry": 0.15, "isotope": "2H", "quadrupole_coupling_size_MHz": 0.194, "highest_NQR_line_MHz": 0.153}, "H10": {"Vzz_1e21_V_per_m2": 2.87, "asymmetry": 0.07, "isotope": "2H", "quadrupole_coupling_size_MHz": 0.199, "highest_NQR_line_MHz": 0.153}, "H11": {"Vzz_1e21_V_per_m2": 3.22, "asymmetry": 0.16, "isotope": "2H", "quadrupole_coupling_size_MHz": 0.223, "highest_NQR_line_MHz": 0.176}, "H12": {"Vzz_1e21_V_per_m2": 3.47, "asymmetry": 0.13, "isotope": "2H", "quadrupole_coupling_size_MHz": 0.239, "highest_NQR_line_MHz": 0.187}, "O1": {"Vzz_1e21_V_per_m2": 14.3, "asymmetry": 0.67, "Vzz_axis": "at 51° to the line to its nearest atom, an H", "isotope": "17O", "quadrupole_coupling_size_MHz": 8.82, "highest_NQR_line_MHz": 2.46}, "O2": {"Vzz_1e21_V_per_m2": -12.7, "asymmetry": 0.49, "Vzz_axis": "at 89° to its shortest bond (to C)", "isotope": "17O", "quadrupole_coupling_size_MHz": 7.85, "highest_NQR_line_MHz": 2.26}, "O3": {"Vzz_1e21_V_per_m2": 13.0, "asymmetry": 0.19, "Vzz_axis": "at 44° to the line to its nearest atom, an H", "isotope": "17O", "quadrupole_coupling_size_MHz": 8.03, "highest_NQR_line_MHz": 2.39}, "O4": {"Vzz_1e21_V_per_m2": 13.0, "asymmetry": 0.26, "Vzz_axis": "at 44° to the line to its nearest atom, an H", "isotope": "17O", "quadrupole_coupling_size_MHz": 8.06, "highest_NQR_line_MHz": 2.39}, "O5": {"Vzz_1e21_V_per_m2": 14.8, "asymmetry": 0.89, "Vzz_axis": "at 43° to the line to its nearest atom, an H", "isotope": "17O", "quadrupole_coupling_size_MHz": 9.18, "highest_NQR_line_MHz": 2.47}, "O6": {"Vzz_1e21_V_per_m2": 15.0, "asymmetry": 0.82, "Vzz_axis": "at 43° to the line to its nearest atom, an H", "isotope": "17O", "quadrupole_coupling_size_MHz": 9.29, "highest_NQR_line_MHz": 2.53}, "O7": {"Vzz_1e21_V_per_m2": 14.3, "asymmetry": 0.68, "Vzz_axis": "at 50° to the line to its nearest atom, an H", "isotope": "17O", "quadrupole_coupling_size_MHz": 8.86, "highest_NQR_line_MHz": 2.47}, "O8": {"Vzz_1e21_V_per_m2": -11.2, "asymmetry": 0.74, "Vzz_axis": "at 89° to its shortest bond (to C)", "isotope": "17O", "quadrupole_coupling_size_MHz": 6.94, "highest_NQR_line_MHz": 1.92}}}, "ground_state": {"method": "r²SCAN+rVV10", "program": "dft", "energy_above_hull_meV_per_atom": 173, "magnetic_order": "none"}, "notes_on_the_results": {"notes": ["By Löwdin's projections, O5's p orbital along the axis of Vzz holds 1.34 electrons, and the two across it 1.76 each on average; O6's p orbital along the axis of Vzz holds 1.34 electrons, and the two across it 1.77 each on average; O7's p orbital along the axis of Vzz holds 1.34 electrons, and the two across it 1.75 each on average. These counts move charge from anions to cations, so they compare only between sites with like neighbours, and to about 0.03 electron. In our tests such counts followed large changes of a gradient, but not always those of about 10%.", "Where the asymmetry is near 1, Vzz's sign and axis say little.", "The remaining notes are on the crystal's structure and ground state.", "Its volume ends 8% smaller than in the measured structure from which it began. The calculation leaves out thermal and zero-point expansion."]}, "run_times": {"this_property": ["r²SCAN+rVV10 single point with electric field gradients (68 atoms, 80 k-points): 70 s on 16 vCPUs (Intel Xeon).", "r²SCAN+rVV10 single point (68 atoms, 80 k-points): 29 s on 16 vCPUs (AMD EPYC).", "Together these used 26 vCPU-minutes."]}}